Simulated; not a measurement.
{"formula": "La2SnBi4", "space_group": "I4/mmm", "property": "optical response and colour of a metal", "method": {"name": "r²SCAN+rVV10", "program": "dft", "known_error": "In our tests on 21 metals, its reflectance near 633 nm missed the measured one by 4 percentage points in the median, but by 19 to 28 in copper, TiN and AuAl₂, and in an earlier test by 38 in VN."}, "notes": ["The spectrum is that of independent particles, without local fields or spin–orbit coupling. The free electrons' damping isn't calculated, but taken as 0.1 eV. The transitions between bands are smeared by 0.1 eV, and their lifetimes, which would smooth peaks and dips, are left out.", "A reflectance is a flat surface's at normal incidence, and the colour is that of its mirror reflection in daylight. They and ε are means over polarisations. The film is free-standing and has that mean ε, and the sunlight is AM1.5G. The sphere is far smaller than the wavelength, and a value for a range is a mean over photon energy.", "r²SCAN+rVV10 misplaces the f levels of La, so the transitions from or to them are unreliable.", "The lowest plasmon is taken as the first energy at which ε₁ rises through zero with an ε₂ under 2, or under 5 if that zero is sharp. The strongest peak of energy loss can lie far higher. Over 8 eV ε₁ often grazes zero, so the plasmon can be many eV wide, and another zero could have counted. Its energy hasn't been tested against measurement."], "values": {"unscreened_plasma_energy_of_free_electrons_eV": 5.44, "least_unscreened_plasma_energy_over_polarisations_eV": 3.91, "polarisation_of_plasmon_and_onset": "across c", "lowest_plasmon_eV": 12.64, "interband_onset_eV": null, "reflectance_percent": {"450 nm": 56, "550 nm": 55, "633 nm": 56, "650 nm": 56}, "permittivity_at_633_nm": {"ε1": -3.6, "ε2": 16}, "interband_ε2": {"0.5 eV": 94, "0.75 eV": 44, "1 eV": 28, "1.25 eV": 22, "1.5 eV": 16, "2 eV": 15, "3 eV": 14, "5 eV": 6.1}, "plasmonic_quality_−ε1/ε2_at_633_nm": 0.23, "colour_CIELAB": {"L*": 79, "a*": 1, "b*": -1, "C*": 1}, "sunlight_absorbed_by_an_opaque_piece_percent": 34, "daylight_through_a_10_nm_film_percent": 27, "width_of_hyperbolic_range_eV": 0.0, "absorption_of_a_small_sphere_in_water_um2_per_um3": {"400 to 700 nm": 17, "700 to 1350 nm": 5.5}, "mean_interband_ε2_from_800_to_2500_nm": 35}, "structure": {"cell": {"a": 6.984, "c": 9.428}, "sites": [["La", "4c", 0, 0.5, 0], ["Sn", "2a", 0, 0, 0], ["Bi", "8f", 0.25, 0.25, 0.25]], "relaxed_in": "r²SCAN+rVV10", "starting_structure": "a calculated one from the Alexandria database"}, "ground_state": {"method": "r²SCAN+rVV10", "program": "dft", "energy_above_hull_meV_per_atom": 108, "magnetic_order": "none"}, "notes_on_the_results": {"notes": ["The free electrons' plasma energy is 5.44 eV (6.1 across c and 3.9 along c). The plasmon is given for light polarised across c, where the crystal conducts best. With the transitions between bands, the lowest plasmon lies at 12.64 eV, where that polarisation's ε₁ rises through zero and ε₂, with the free electrons' part, is 0.72.", "For light polarised across c, the ε₂ of the transitions between bands is already over 1 at 0.3 eV, the lowest energy that is looked at, so no onset is given. A clear window, in which it stays under 1 just above the plasmon, is looked for only where the plasmon lies under 5 eV.", "At 633 nm, by axis, ε is −8.0 + 16i across c and 5.2 + 14i along c. Depending on the polarisation, it reflects 62% across c and 43% along c, a contrast of 18 points by the unrounded values.", "The absorption of a small sphere of it in water has no strong, clear peak between 0.5 and 5 eV, but rises to 88 μm² per μm³ by 5 eV. The sphere's plasmon needs ε₁ near −3.5 and a small ε₂.", "From 1.71 eV to 2.78 eV, ε₁ is negative for one polarisation and positive for another. But to count as hyperbolic it has to be larger in size than ε₂ in both, and no such range is 0.05 eV wide. Within that stretch it comes nearest at 2.04 eV, where ε is −7.7 + 16i across c and 5.9 + 15i along c."]}, "run_times": {"this_property": ["r²SCAN+rVV10 single point with independent-particle optics (7 atoms, 7×7×7 k-mesh, 136 bands, k·p interpolation between the k-points): 76 s on 4 vCPUs (AMD EPYC)."]}}